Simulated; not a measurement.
{"material": "Zr₃In on 4H-SiC(000-1)", "family": "contacts to silicon carbide", "design": {"semiconductor": "4H-SiC", "face": "(000-1)", "contact": "Zr3In"}, "name": "Zr₃In on 4H-SiC(000-1)", "semiconductor": "4H-SiC", "semiconductor_face": "(000-1)", "contact": "Zr3In", "contact_structure": "relaxed from COD 1539279", "contact_space_group": "Pm-3m", "spin": "none, so any magnetic order is left out", "terminating_element": null, "segregated_element": null, "method": "Periodic cells of alternating semiconductor and contact, each with two interfaces and its own orientation of the contact, which takes the strain. The learned potential PET-MAD chose each cell's endings and arrangement. Our DFT code then relaxed all but the semiconductor's middle in r²SCAN (PAW, 480 eV). A barrier joins r²SCAN's Fermi level to the bulk's HSE06 band edges through the electrostatic potential in that middle, with spin–orbit coupling in the valence edge. It is the named face's, and the interface energy is the mean of that face's and the opposite one's. The interface energy is against the bulk semiconductor and the strained contact, whose strain energy is the learned potential's, at the chemical potentials given, which are in the middle of any range that is left free, and against the pure element for any added atoms. That with no reservoir has each cell at the potentials that favour it least, of those that the two crystals allow. A relaxation has settled once its forces are under 0.12 eV/Å and the next step promises under 0.03 eV, or once they are under 0.35 eV/Å and two steps have gained under 0.03 eV.", "check_against_measurements": {"summary": "This method failed its comparison with measurements on such contacts. Against 8 published barriers of cleanly laid or reacted contacts on bare 6H-SiC, it was 0.39 eV off (root mean square), and 0.18 eV too high on average. Seven more, on oxygen-covered 3C-SiC, were 0.71 eV too low. Over all 15, the difference between two contacts was 0.51 eV off, which is worse than the 0.41 eV of predicting none, and had the right sign in only 12 of 23 pairs that differ by 0.2 eV or more. Most compounds, and interface energies, are unchecked. The calculated gaps are 0.11 to 0.14 eV under the measured ones in Hara's thesis (Kyoto University). So these values are this method's, and aren't known to be a real contact's.", "properties": {}}, "notes": ["with one cell, the barrier is that of the arrangement found, and another search could give a different one", "on this polar face the barrier is rough, as the potential's slope in the semiconductor's middle is followed in a straight line to the face", "every interface is clean and at 0 K; the search lets the outer 3 to 4 Å of each crystal mix, which for a reactive metal can take up most or all of the contact, as that may be only 11 Å thick", "the search is short and can miss the lowest arrangement, and the barriers have no image lowering or band bending", "the k-mesh is shifted to leave out the zone's centre, so states at a band's very edge aren't sampled; a negative barrier means that the Fermi level lies in the band, and its size is rough", "VASP supplied the band edges' small steps from the k-mesh to the true extrema, and the spin–orbit shift", "the search could add or remove outer atoms, so the element that meets the contact needn't be the one that usually ends this face"], "electron_barrier_eV": 1.64, "hole_barrier_eV": 1.49, "hse06_band_gap_eV": 3.14, "interface_energy_J_per_m2": 0.38, "interface_energy_with_no_reservoir_J_per_m2": 0.76, "values_are": "means over the cells", "cells_without_a_result": 0, "barrier_standard_error_eV": 0.27, "barrier_standard_error_is": "from the 0.27 eV by which such a contact's cells usually scatter", "chemical_potentials_against_the_elements_eV": {"Si": -0.36, "C": -0.36, "Zr": -0.2, "In": -0.61}, "cells": [{"contact_face": "(111)", "contact_strains_percent": [-2.6, -2.6], "area_angstrom2": 32.8, "formula": "C37In4Si38Zr18", "electron_barrier_eV": 1.64, "hole_barrier_eV": 1.49, "interface_energy_J_per_m2": 0.38, "rough_electron_barrier_at_the_opposite_face_eV": 0.85, "k_mesh": [6, 6, 1], "largest_force_eV_per_angstrom": 0.069, "relaxation_settled": true, "thickest_mixed_layer_angstrom": 1.5, "contact_atoms": 22, "contact_atoms_over_3.6_angstrom_from_the_semiconductors": 9, "structure_from_the_learned_potential": {"lattice_angstrom": [[6.152, 0.0, 0.0], [3.076, 5.327, 0.0], [0.326, -1.63, 38.135]], "species": ["Zr", "In", "Zr", "Zr", "C", "Si", "Zr", "Zr", "Zr", "Si", "Si", "Si", "Si", "C", "C", "C", "C", "Si", "Si", "Si", "Si", "C", "C", "C", "C", "Si", "Si", "Si", "Si", "C", "C", "C", "C", "Si", "Si", "Si", "Si", "C", "C", "C", "C", "Si", "Si", "Si", "Si", "C", "C", "C", "C", "Si", "Si", "Si", "Si", "C", "C", "C", "C", "Si", "Si", "Si", "Si", "C", "C", "C", "C", "Si", "Si", "Si", "Si", "C", "C", "C", "C", "Si", "Si", "Si", "Si", "C", "C", "C", "C", "Zr", "Zr", "Zr", "Si", "In", "Zr", "Zr", "Zr", "In", "Zr", "Zr", "Zr", "In", "Zr", "Zr", "Zr"], "cartesian_positions_angstrom": [[8.9, 5.139, -15.438], [4.26, 2.462, -15.344], [7.33, 2.465, -15.191], [5.8, 5.124, -15.193], [7.525, 4.346, -13.921], [6.195, 3.578, -12.785], [3.084, 3.572, -12.554], [4.635, 0.884, -12.555], [1.561, 0.902, -12.467], [4.634, 2.676, -10.379], [3.078, 5.329, -10.365], [7.658, 2.693, -10.365], [6.16, 5.287, -10.365], [3.076, 3.554, -9.788], [1.544, 0.893, -9.788], [4.615, 0.888, -9.788], [6.142, 3.547, -9.7], [1.542, 0.893, -7.879], [3.077, 3.555, -7.877], [4.615, 0.89, -7.877], [6.149, 3.552, -7.835], [3.078, 1.779, -7.267], [7.694, 4.444, -7.257], [4.608, 4.447, -7.256], [6.153, 1.77, -7.255], [3.076, 1.779, -5.354], [4.61, 4.444, -5.35], [6.152, 1.774, -5.349], [7.692, 4.444, -5.35], [4.613, 0.89, -4.725], [6.151, 3.553, -4.73], [1.539, 0.891, -4.725], [3.076, 3.553, -4.726], [4.614, 0.888, -2.832], [6.152, 3.552, -2.832], [1.538, 0.888, -2.832], [3.076, 3.552, -2.832], [0.0, 0.0, -2.209], [7.69, 2.664, -2.209], [6.152, 5.327, -2.209], [4.614, 2.664, -2.209], [0.0, 0.0, -0.315], [7.69, 2.664, -0.315], [6.152, 5.327, -0.315], [4.614, 2.664, -0.315], [4.614, 0.888, 0.315], [6.152, 3.552, 0.315], [1.538, 0.888, 0.315], [3.076, 3.552, 0.315], [4.614, 0.888, 2.203], [6.152, 3.552, 2.203], [1.538, 0.888, 2.203], [3.076, 3.552, 2.203], [3.076, 1.776, 2.826], [4.614, 4.44, 2.826], [6.152, 1.776, 2.826], [7.69, 4.44, 2.826], [3.077, 1.775, 4.725], [4.614, 4.439, 4.714], [6.151, 1.775, 4.725], [7.689, 4.44, 4.726], [4.614, 0.887, 5.369], [6.145, 3.554, 5.35], [1.538, 0.88, 5.35], [3.082, 3.554, 5.35], [1.537, 0.878, 7.237], [3.082, 3.553, 7.237], [6.144, 3.553, 7.237], [4.613, 0.886, 7.267], [1.537, 2.661, 7.784], [3.073, -0.004, 7.888], [4.613, 2.663, 7.888], [6.153, -0.004, 7.887], [7.688, 2.662, 9.649], [6.123, 5.308, 9.806], [3.106, 5.308, 9.805], [4.613, 2.694, 9.806], [3.026, 3.52, 10.386], [6.2, 3.52, 10.388], [1.538, 0.943, 10.386], [4.614, 0.884, 10.444], [3.048, 1.787, 12.188], [7.694, 4.402, 12.186], [6.182, 1.788, 12.188], [4.621, 4.423, 12.895], [4.616, 0.873, 14.846], [1.538, 0.894, 14.975], [3.064, 3.527, 14.978], [6.176, 3.521, 14.975], [1.542, 2.639, 17.593], [6.165, 5.308, 17.546], [3.076, 5.311, 17.564], [4.624, 2.632, 17.563], [4.635, 4.418, 20.205], [6.157, 1.747, 20.264], [3.086, 1.744, 20.168], [7.697, 4.413, 20.169]]}, "structure_relaxed_in_r2scan": {"lattice_angstrom": [[6.152, 0.0, 0.0], [3.076, 5.327, 0.0], [0.263, -1.658, 38.053]], "species": ["Zr", "In", "Zr", "Zr", "C", "Si", "Zr", "Zr", "Zr", "Si", "Si", "Si", "Si", "C", "C", "C", "C", "Si", "Si", "Si", "Si", "C", "C", "C", "C", "Si", "Si", "Si", "Si", "C", "C", "C", "C", "Si", "Si", "Si", "Si", "C", "C", "C", "C", "Si", "Si", "Si", "Si", "C", "C", "C", "C", "Si", "Si", "Si", "Si", "C", "C", "C", "C", "Si", "Si", "Si", "Si", "C", "C", "C", "C", "Si", "Si", "Si", "Si", "C", "C", "C", "C", "Si", "Si", "Si", "Si", "C", "C", "C", "C", "Zr", "Zr", "Zr", "Si", "In", "Zr", "Zr", "Zr", "In", "Zr", "Zr", "Zr", "In", "Zr", "Zr", "Zr"], "cartesian_positions_angstrom": [[8.954, 5.171, -15.409], [4.31, 2.49, -15.313], [7.385, 2.473, -15.213], [5.833, 5.161, -15.213], [7.553, 4.362, -13.932], [6.21, 3.587, -12.826], [3.103, 3.56, -12.57], [4.633, 0.909, -12.57], [1.532, 0.886, -12.448], [4.617, 2.667, -10.389], [3.064, 5.322, -10.378], [7.659, 2.701, -10.392], [6.167, 5.285, -10.392], [3.067, 3.555, -9.763], [1.541, 0.891, -9.81], [4.611, 0.88, -9.763], [6.137, 3.544, -9.704], [1.535, 0.888, -7.89], [3.07, 3.556, -7.87], [4.613, 0.882, -7.87], [6.144, 3.548, -7.845], [3.072, 1.775, -7.266], [7.686, 4.439, -7.244], [4.606, 4.445, -7.251], [6.151, 1.768, -7.251], [3.072, 1.774, -5.357], [4.608, 4.442, -5.352], [6.15, 1.771, -5.352], [7.688, 4.439, -5.349], [4.61, 0.888, -4.726], [6.148, 3.55, -4.728], [1.537, 0.888, -4.724], [3.074, 3.549, -4.726], [4.614, 0.888, -2.832], [6.152, 3.552, -2.832], [1.538, 0.888, -2.832], [3.076, 3.552, -2.832], [0.0, 0.0, -2.209], [7.69, 2.664, -2.209], [6.152, 5.327, -2.209], [4.614, 2.664, -2.209], [0.0, 0.0, -0.315], [7.69, 2.664, -0.315], [6.152, 5.327, -0.315], [4.614, 2.664, -0.315], [4.614, 0.888, 0.315], [6.152, 3.552, 0.315], [1.538, 0.888, 0.315], [3.076, 3.552, 0.315], [4.614, 0.888, 2.203], [6.152, 3.552, 2.203], [1.538, 0.888, 2.203], [3.076, 3.552, 2.203], [3.076, 1.776, 2.826], [4.614, 4.44, 2.826], [6.152, 1.776, 2.826], [7.69, 4.44, 2.826], [3.078, 1.776, 4.727], [4.615, 4.441, 4.716], [6.151, 1.776, 4.727], [7.69, 4.442, 4.727], [4.615, 0.889, 5.365], [6.148, 3.556, 5.35], [1.539, 0.884, 5.349], [3.082, 3.556, 5.35], [1.54, 0.883, 7.24], [3.084, 3.558, 7.241], [6.147, 3.558, 7.241], [4.616, 0.89, 7.266], [1.54, 2.666, 7.803], [3.077, 0.002, 7.885], [4.616, 2.667, 7.885], [6.155, 0.002, 7.884], [7.693, 2.669, 9.67], [6.134, 5.321, 9.8], [3.101, 5.32, 9.798], [4.616, 2.692, 9.8], [3.04, 3.535, 10.387], [6.194, 3.535, 10.39], [1.542, 0.94, 10.39], [4.617, 0.891, 10.44], [3.036, 1.807, 12.178], [7.696, 4.393, 12.179], [6.195, 1.802, 12.168], [4.595, 4.387, 12.895], [4.614, 0.859, 14.821], [1.538, 0.879, 14.91], [3.04, 3.498, 14.961], [6.187, 3.497, 14.923], [1.517, 2.614, 17.539], [6.14, 5.283, 17.48], [3.044, 5.287, 17.547], [4.595, 2.604, 17.547], [4.635, 4.419, 20.153], [6.177, 1.758, 20.212], [3.094, 1.744, 20.088], [7.699, 4.421, 20.089]]}}], "notes_on_the_results": {"notes": ["the search could add or remove atoms at the chemical potentials given, as if from a reservoir, and the interface energy includes what that gained; had the two crystals been their only source, with pure elements left over, the same cells would give 0.76 J/m², or less if those elements reacted in turn"]}, "run_times": ["structure search with the learned potential PET-MAD (97 atoms): 344 s on 16 vCPUs (AMD EPYC).", "r²SCAN relaxation in our DFT code (97 atoms): 147 s on 16 vCPUs (Intel Xeon).", "r²SCAN single point in our DFT code (97 atoms): 206 s on 16 vCPUs (AMD EPYC)."]}